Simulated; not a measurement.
{"formula": "Ba(ClO4)2", "space_group": "Fddd", "property": "infrared spectrum", "method": {"name": "r²SCAN, from the harmonic vibrations at Γ and the Born charges", "program": "dft", "known_error": "In our tests of r²SCAN on 200 measured infrared and Raman lines of 41 crystals, half of the frequencies were within 1.6% and nine in ten within 7%, soft ones worst, but no intensity was compared with a measurement."}, "notes": ["By symmetry, the optical modes are 7Ag + 9B1g + 8B2g + 9B3g, seen in Raman spectra alone; 8B1u + 7B2u + 8B3u, seen in infrared spectra alone; and 7Au, seen in neither.", "Only a few kinds of bond are examined in naming a mode's motion, so it may also stretch others.", "The lines are at their harmonic, transverse frequencies. Stability away from Γ wasn't calculated. Intensities are areas, averaged over directions and for a mole of the formula as it's written. A relative one has the largest as 100, and is null where symmetry forbids the line. Brackets give the direction of the field that is absorbed. Only the main shares of the kinetic energy are given.", "The remaining notes are on the crystal's structure and ground state.", "The gap in r²SCAN is typically 20 to 30% too narrow, by our tests."], "caution": "Some of these results are doubtful; see the notes after them.", "values": {"infrared_active_lines": 23, "strongest_line_cm-1": 1184, "its_intensity_km_per_mol": 1512, "total_intensity_km_per_mol": 5135, "highest_polar_longitudinal_frequency_cm-1": 1266, "lines": [{"frequency_cm-1": 48, "symmetry": "B3g", "relative_intensity": null, "raman_active": true, "kinetic_energy": "O 50%, Ba 25%, Cl 25%", "motion": "shifts ClO₄ groups"}, {"frequency_cm-1": 68, "symmetry": "B2g", "relative_intensity": null, "raman_active": true, "kinetic_energy": "Ba 65%, O 22%"}, {"frequency_cm-1": 71, "symmetry": "B3g", "relative_intensity": null, "raman_active": true, "kinetic_energy": "Ba 74%, O 19%"}, {"frequency_cm-1": 75, "symmetry": "B3u (∥ a)", "relative_intensity": 5, "raman_active": false, "kinetic_energy": "O 43%, Ba 37%, Cl 19%", "motion": "shifts ClO₄ groups"}, {"frequency_cm-1": 76, "symmetry": "B1g", "relative_intensity": null, "raman_active": true, "kinetic_energy": "Ba 82%, O 15%"}, {"frequency_cm-1": 79, "symmetry": "B1u (∥ c)", "relative_intensity": 5, "raman_active": false, "kinetic_energy": "Ba 50%, O 36%"}, {"frequency_cm-1": 83, "symmetry": "B1g", "relative_intensity": null, "raman_active": true, "kinetic_energy": "O 82%", "motion": "turns ClO₄ groups"}, {"frequency_cm-1": 89, "symmetry": "B1u (∥ c)", "relative_intensity": 0, "raman_active": false, "kinetic_energy": "O 97%", "motion": "turns ClO₄ groups"}, {"frequency_cm-1": 99, "symmetry": "B3u (∥ a)", "relative_intensity": 4, "raman_active": false, "kinetic_energy": "O 59%, Cl 21%, Ba 20%", "motion": "shifts ClO₄ groups"}, {"frequency_cm-1": 100, "symmetry": "B3g", "relative_intensity": null, "raman_active": true, "kinetic_energy": "O 73%, Cl 27%", "motion": "shifts ClO₄ groups"}, {"frequency_cm-1": 101, "symmetry": "Au", "relative_intensity": null, "raman_active": false, "kinetic_energy": "O 98%", "motion": "turns ClO₄ groups"}, {"frequency_cm-1": 111, "symmetry": "B2u (∥ b)", "relative_intensity": 10, "raman_active": false, "kinetic_energy": "Ba 59%, O 29%"}, {"frequency_cm-1": 115, "symmetry": "Ag", "relative_intensity": null, "raman_active": true, "kinetic_energy": "O 97%", "motion": "turns ClO₄ groups"}, {"frequency_cm-1": 119, "symmetry": "B2g", "relative_intensity": null, "raman_active": true, "kinetic_energy": "O 46%, Ba 34%, Cl 19%", "motion": "shifts ClO₄ groups"}, {"frequency_cm-1": 121, "symmetry": "Au", "relative_intensity": null, "raman_active": false, "kinetic_energy": "O 67%, Cl 33%", "motion": "shifts ClO₄ groups"}, {"frequency_cm-1": 123, "symmetry": "B1g", "relative_intensity": null, "raman_active": true, "kinetic_energy": "O 69%, Cl 30%", "motion": "shifts ClO₄ groups"}, {"frequency_cm-1": 138, "symmetry": "Ag", "relative_intensity": null, "raman_active": true, "kinetic_energy": "O 68%, Cl 32%", "motion": "shifts ClO₄ groups"}, {"frequency_cm-1": 138, "symmetry": "B1g", "relative_intensity": null, "raman_active": true, "kinetic_energy": "O 73%, Cl 25%", "motion": "shifts ClO₄ groups"}, {"frequency_cm-1": 145, "symmetry": "B1u (∥ c)", "relative_intensity": 1, "raman_active": false, "kinetic_energy": "O 63%, Cl 32%", "motion": "shifts ClO₄ groups"}, {"frequency_cm-1": 148, "symmetry": "B3g", "relative_intensity": null, "raman_active": true, "kinetic_energy": "O 98%", "motion": "turns ClO₄ groups"}, {"frequency_cm-1": 154, "symmetry": "B3u (∥ a)", "relative_intensity": 0, "raman_active": false, "kinetic_energy": "O 97%", "motion": "turns ClO₄ groups"}, {"frequency_cm-1": 160, "symmetry": "B2g", "relative_intensity": null, "raman_active": true, "kinetic_energy": "O 98%", "motion": "turns ClO₄ groups"}, {"frequency_cm-1": 163, "symmetry": "B2u (∥ b)", "relative_intensity": 0, "raman_active": false, "kinetic_energy": "O 100%", "motion": "turns ClO₄ groups"}, {"frequency_cm-1": 164, "symmetry": "B3u (∥ a)", "relative_intensity": 0, "raman_active": false, "kinetic_energy": "O 94%", "motion": "turns ClO₄ groups"}, {"frequency_cm-1": 180, "symmetry": "B3g", "relative_intensity": null, "raman_active": true, "kinetic_energy": "O 90%", "motion": "turns ClO₄ groups"}, {"frequency_cm-1": 183, "symmetry": "B1g", "relative_intensity": null, "raman_active": true, "kinetic_energy": "O 88%", "motion": "turns ClO₄ groups"}, {"frequency_cm-1": 185, "symmetry": "B1u (∥ c)", "relative_intensity": 0, "raman_active": false, "kinetic_energy": "O 94%", "motion": "turns ClO₄ groups"}, {"frequency_cm-1": 431, "symmetry": "B2u (∥ b)", "relative_intensity": 0, "raman_active": false, "kinetic_energy": "O 100%", "motion": "bends ClO₄ groups"}, {"frequency_cm-1": 442, "symmetry": "B2g", "relative_intensity": null, "raman_active": true, "kinetic_energy": "O 100%", "motion": "bends ClO₄ groups"}, {"frequency_cm-1": 452, "symmetry": "Au", "relative_intensity": null, "raman_active": false, "kinetic_energy": "O 100%", "motion": "bends ClO₄ groups"}, {"frequency_cm-1": 459, "symmetry": "Ag", "relative_intensity": null, "raman_active": true, "kinetic_energy": "O 100%", "motion": "bends ClO₄ groups"}, {"frequency_cm-1": 471, "symmetry": "B2g", "relative_intensity": null, "raman_active": true, "kinetic_energy": "O 99%", "motion": "bends ClO₄ groups"}, {"frequency_cm-1": 472, "symmetry": "B2u (∥ b)", "relative_intensity": 0, "raman_active": false, "kinetic_energy": "O 100%", "motion": "bends ClO₄ groups"}, {"frequency_cm-1": 475, "symmetry": "Ag", "relative_intensity": null, "raman_active": true, "kinetic_energy": "O 100%", "motion": "bends ClO₄ groups"}, {"frequency_cm-1": 478, "symmetry": "Au", "relative_intensity": null, "raman_active": false, "kinetic_energy": "O 100%", "motion": "bends ClO₄ groups"}, {"frequency_cm-1": 597, "symmetry": "B3g", "relative_intensity": null, "raman_active": true, "kinetic_energy": "O 76%, Cl 24%", "motion": "bends ClO₄ groups"}, {"frequency_cm-1": 599, "symmetry": "B3u (∥ a)", "relative_intensity": 8, "raman_active": false, "kinetic_energy": "O 76%, Cl 24%", "motion": "bends ClO₄ groups"}, {"frequency_cm-1": 609, "symmetry": "B1u (∥ c)", "relative_intensity": 4, "raman_active": false, "kinetic_energy": "O 78%, Cl 22%", "motion": "bends ClO₄ groups"}, {"frequency_cm-1": 610, "symmetry": "B3u (∥ a)", "relative_intensity": 0, "raman_active": false, "kinetic_energy": "O 80%, Cl 20%", "motion": "bends ClO₄ groups"}, {"frequency_cm-1": 614, "symmetry": "B3g", "relative_intensity": null, "raman_active": true, "kinetic_energy": "O 79%, Cl 20%", "motion": "bends ClO₄ groups"}, {"frequency_cm-1": 615, "symmetry": "B1g", "relative_intensity": null, "raman_active": true, "kinetic_energy": "O 82%, Cl 18%", "motion": "bends ClO₄ groups"}, {"frequency_cm-1": 616, "symmetry": "B1u (∥ c)", "relative_intensity": 0, "raman_active": false, "kinetic_energy": "O 81%, Cl 19%", "motion": "bends ClO₄ groups"}, {"frequency_cm-1": 618, "symmetry": "B1g", "relative_intensity": null, "raman_active": true, "kinetic_energy": "O 81%, Cl 19%", "motion": "bends ClO₄ groups"}, {"frequency_cm-1": 634, "symmetry": "B2u (∥ b)", "relative_intensity": 8, "raman_active": false, "kinetic_energy": "O 78%, Cl 22%", "motion": "bends ClO₄ groups"}, {"frequency_cm-1": 636, "symmetry": "B2g", "relative_intensity": null, "raman_active": true, "kinetic_energy": "O 79%, Cl 21%", "motion": "bends ClO₄ groups"}, {"frequency_cm-1": 637, "symmetry": "Ag", "relative_intensity": null, "raman_active": true, "kinetic_energy": "O 78%, Cl 22%", "motion": "bends ClO₄ groups"}, {"frequency_cm-1": 639, "symmetry": "Au", "relative_intensity": null, "raman_active": false, "kinetic_energy": "O 78%, Cl 22%", "motion": "bends ClO₄ groups"}, {"frequency_cm-1": 949, "symmetry": "B2u (∥ b)", "relative_intensity": 9, "raman_active": false, "kinetic_energy": "O 96%", "motion": "stretches Cl–O symmetrically"}, {"frequency_cm-1": 952, "symmetry": "B2g", "relative_intensity": null, "raman_active": true, "kinetic_energy": "O 96%", "motion": "stretches Cl–O symmetrically"}, {"frequency_cm-1": 952, "symmetry": "Au", "relative_intensity": null, "raman_active": false, "kinetic_energy": "O 96%", "motion": "stretches Cl–O symmetrically"}, {"frequency_cm-1": 953, "symmetry": "Ag", "relative_intensity": null, "raman_active": true, "kinetic_energy": "O 96%", "motion": "stretches Cl–O symmetrically"}, {"frequency_cm-1": 1025, "symmetry": "B3g", "relative_intensity": null, "raman_active": true, "kinetic_energy": "O 57%, Cl 43%", "motion": "stretches Cl–O antisymmetrically"}, {"frequency_cm-1": 1027, "symmetry": "B3u (∥ a)", "relative_intensity": 2, "raman_active": false, "kinetic_energy": "O 55%, Cl 45%", "motion": "stretches Cl–O antisymmetrically"}, {"frequency_cm-1": 1027, "symmetry": "B1u (∥ c)", "relative_intensity": 92, "raman_active": false, "kinetic_energy": "O 55%, Cl 45%", "motion": "stretches Cl–O antisymmetrically"}, {"frequency_cm-1": 1071, "symmetry": "B1g", "relative_intensity": null, "raman_active": true, "kinetic_energy": "O 55%, Cl 45%", "motion": "stretches Cl–O antisymmetrically"}, {"frequency_cm-1": 1126, "symmetry": "Ag", "relative_intensity": null, "raman_active": true, "kinetic_energy": "O 61%, Cl 39%", "motion": "stretches Cl–O antisymmetrically"}, {"frequency_cm-1": 1138, "symmetry": "B2u (∥ b)", "relative_intensity": 89, "raman_active": false, "kinetic_energy": "O 60%, Cl 40%", "motion": "stretches Cl–O antisymmetrically"}, {"frequency_cm-1": 1142, "symmetry": "Au", "relative_intensity": null, "raman_active": false, "kinetic_energy": "O 60%, Cl 40%", "motion": "stretches Cl–O antisymmetrically"}, {"frequency_cm-1": 1153, "symmetry": "B2g", "relative_intensity": null, "raman_active": true, "kinetic_energy": "O 59%, Cl 41%", "motion": "stretches Cl–O antisymmetrically"}, {"frequency_cm-1": 1184, "symmetry": "B3u (∥ a)", "relative_intensity": 100, "raman_active": false, "kinetic_energy": "O 58%, Cl 42%", "motion": "stretches Cl–O antisymmetrically"}, {"frequency_cm-1": 1190, "symmetry": "B1u (∥ c)", "relative_intensity": 1, "raman_active": false, "kinetic_energy": "O 56%, Cl 44%", "motion": "stretches Cl–O antisymmetrically"}, {"frequency_cm-1": 1198, "symmetry": "B3g", "relative_intensity": null, "raman_active": true, "kinetic_energy": "O 58%, Cl 42%", "motion": "stretches Cl–O antisymmetrically"}, {"frequency_cm-1": 1207, "symmetry": "B1g", "relative_intensity": null, "raman_active": true, "kinetic_energy": "O 55%, Cl 45%", "motion": "stretches Cl–O antisymmetrically"}]}, "structure": {"origin_choice": 2, "cell": {"a": 7.28, "b": 11.703, "c": 14.398}, "sites": [["Ba", "8a", 0.125, 0.125, 0.125], ["Cl", "16f", 0.125, 0.4283, 0.125], ["O", "32h", 0.0318, 0.2478, 0.8557], ["O", "32h", 0.0877, 0.3534, 0.2042]], "relaxed_in": "r²SCAN", "starting_structure": "a measured one from the Crystallography Open Database"}, "ground_state": {"method": "r²SCAN", "program": "dft", "energy_above_hull_meV_per_atom": 81, "magnetic_order": "none"}, "notes_on_the_results": {"notes": ["The second strongest line, at 1027 cm⁻¹, is 92% as strong as the strongest, so a small error could make them change places.", "The Born charges, as means over directions and each element's atoms, are 2.97 for Ba, 3.51 for Cl and −1.25 for O. A line's dipole needn't follow from the mean Born charges, since their principal values run from −2.18 to −0.65 for O."]}, "run_times": {"this_property": ["r²SCAN DFPT Γ-point phonons, permittivity and Born charges with their ground state (22 atoms, 32 k-points, further k-points of its own for the field's response): 41 s on 16 vCPUs (AMD EPYC)."]}}